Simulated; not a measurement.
{"formula": "VRh4Pt", "space_group": "Cmmm", "property": "orbital make-up of the electronic states", "method": {"name": "r²SCAN, with Löwdin's projections of the states", "program": "our DFT code", "known_error": "In our tests on 61 crystals, our DFT code and VASP agreed within 0.05 eV on a centre and 1 point on a share nine times in ten, but another choice of orbitals often changes a share by 10 to 60% of itself, and typically moves a centre by 0.1 eV, or by 0.3 for an early metal's d and 0.7 for a metal's p."}, "notes": ["Our DFT code projects the states on free atoms' orbitals, made orthogonal by Löwdin's method, and our own script averages over energy, so counts and shares are approximate.", "A shell's centre is the mean energy of the middle 80% of its filled states, over all its element's atoms, and its marks are the means around their 10% and 90% points. Its count includes its share of the bonds, so a formally empty shell has one too.", "Energies are from the Fermi level, and states are counted down to −12 eV, or −17 for V 3d. A shell may have gaps between its marks, so its centre is a mean and needn't be a level. Weight in a distant band can pull a mark far out, and the centre too.", "Densities of states are of both spins, and are converged to about 5%, except beside narrow peaks and in dips. Those at the Fermi level are averaged over about 0.1 eV, so beside a steep edge they take in its tail.", "The rest of the states lies in shells that aren't named, such as most elements' outer s, or in no orbital, as between the atoms. Most metals' empty p shells aren't projected on, so their neighbours' counts and shares take in part of that weight.", "These states are calculated without spin–orbit coupling, which would split Pt 5d."], "structure": {"cell": {"a": 3.799, "b": 11.324, "c": 3.848}, "sites": [["V", "2a", 0, 0, 0], ["Rh", "4i", 0, 0.3403, 0], ["Rh", "4j", 0, 0.167, 0.5], ["Pt", "2c", 0.5, 0, 0.5]], "relaxed_in": "r²SCAN", "starting_structure": "a calculated one from the Alexandria database"}, "values": {"filled_shells": {"V 3d": {"electrons_per_atom": 3.7, "centre_eV": -2.5, "lower_mark_eV": -5.6, "upper_mark_eV": -0.6}, "Rh 4d": {"electrons_per_atom": 8.2, "centre_eV": -2.99, "lower_mark_eV": -5.5, "upper_mark_eV": -0.8}, "Pt 5d": {"electrons_per_atom": 8.8, "centre_eV": -4.45, "lower_mark_eV": -6.0, "upper_mark_eV": -1.5}}, "states_at_the_fermi_level_per_eV_per_atom": 0.7, "mean_states_per_eV_per_atom_in_ranges_from_the_fermi_level": {"−1.5 to 0 eV": 1.12, "−0.3 to 0 eV": 0.74, "0 to 0.3 eV": 0.77, "0 to 1.5 eV": 1.26}, "shares_at_the_fermi_level_percent": {"Rh 4d": 69, "V 3d": 14, "Pt 5d": 9, "the rest": 8}, "states_at_the_fermi_level_per_eV_per_atom_of_its_element": {"V 3d": 0.59, "Rh 4d": 0.72, "Pt 5d": 0.39}}, "ground_state": {"method": "r²SCAN", "program": "our DFT code", "energy_above_hull_meV_per_atom": 5, "magnetic_order": "none"}, "notes_on_the_results": {"notes": ["Within 1.5 eV of the Fermi level the density of states, per eV and atom and averaged over about 0.1 eV, is highest (1.58) at +1.20 eV. Within 1.5 eV of the Fermi level it is lowest (0.70) at the Fermi level."]}, "run_times": {"this_property": ["Our DFT code, r²SCAN single point with density of states (6 atoms, 900 k-points, 5,508-point k-mesh for the density of states): 24 s on 16 vCPUs (AMD EPYC)."]}}